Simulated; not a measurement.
{"formula": "C18H17ClO2S", "space_group": "P-1", "property": "orbital make-up of the electronic states", "method": {"name": "r²SCAN+rVV10, with Löwdin's projections of the states", "program": "our DFT code", "known_error": "In our tests on 61 crystals, our DFT code and VASP agreed within 0.05 eV on a centre and 1 point on a share nine times in ten, but another choice of orbitals often changes a share by 10 to 60% of itself, and typically moves a centre by 0.1 eV, or by 0.3 for an early metal's d and 0.7 for a metal's p."}, "notes": ["Our DFT code projects the states on free atoms' orbitals, made orthogonal by Löwdin's method, and our own script averages over energy, so counts and shares are approximate.", "A shell's centre is the mean energy of the middle 80% of its filled states, over all its element's atoms, and its marks are the means around their 10% and 90% points. Its count includes its share of the bonds, so a formally empty shell has one too.", "What a shell has below the lowest energy that is counted, as in the 2s bands of N, O and F, is left out, so its count can be short.", "Energies are from the valence-band top, and states are counted down to −12 eV. A shell may have gaps between its marks, so its centre is a mean and needn't be a level. Weight in a distant band can pull a mark far out, and the centre too.", "The shares of the highest filled and the lowest empty state are means over any states that are degenerate with them. Those within 0.3 eV can differ, since a flatter band nearby can outweigh that state.", "The rest of the states lies in shells that aren't named, such as most elements' outer s, or in no orbital, as between the atoms.", "The remaining notes are on the crystal's structure and ground state.", "In a crystal of molecules, the gap in r²SCAN+rVV10 was typically 35 to 45% narrower than by G₀W₀ in our tests."], "structure": {"cell": {"a": 7.288, "b": 7.879, "c": 14.255, "alpha": 105.66, "beta": 97.39, "gamma": 103.64}, "sites": [["C", "2i", 0.0105, 0.0888, 0.3721], ["C", "2i", 0.0082, 0.3281, 0.1109], ["C", "2i", 0.0602, 0.826, 0.8603], ["C", "2i", 0.0489, 0.0506, 0.137], ["C", "2i", 0.089, 0.3547, 0.5586], ["C", "2i", 0.0923, 0.0617, 0.717], ["C", "2i", 0.0983, 0.7653, 0.4765], ["C", "2i", 0.1271, 0.8949, 0.5684], ["C", "2i", 0.1336, 0.5029, 0.6565], ["C", "2i", 0.1819, 0.358, 0.0788], ["C", "2i", 0.1982, 0.2059, 0.4088], ["C", "2i", 0.2209, 0.0747, 0.1036], ["C", "2i", 0.231, 0.3357, 0.5023], ["C", "2i", 0.2541, 0.753, 0.4185], ["C", "2i", 0.2757, 0.1268, 0.7034], ["C", "2i", 0.285, 0.2299, 0.0751], ["C", "2i", 0.3577, 0.1969, 0.3527], ["C", "2i", 0.4431, 0.2807, 0.7635], ["H", "2i", 0.0714, 0.5713, 0.8856], ["H", "2i", 0.0432, 0.5953, 0.6546], ["H", "2i", 0.1028, 0.4455, 0.7165], ["H", "2i", 0.1956, 0.8488, 0.8353], ["H", "2i", 0.2107, 0.7625, 0.3442], ["H", "2i", 0.2353, 0.4794, 0.0575], ["H", "2i", 0.2841, 0.5848, 0.6757], ["H", "2i", 0.2839, 0.6198, 0.4079], ["H", "2i", 0.3026, 0.9759, 0.1015], ["H", "2i", 0.3403, 0.0574, 0.3053], ["H", "2i", 0.3759, 0.4274, 0.5335], ["H", "2i", 0.3616, 0.2843, 0.3044], ["H", "2i", 0.3877, 0.8608, 0.4557], ["H", "2i", 0.4099, 0.3535, 0.8327], ["H", "2i", 0.4306, 0.7664, 0.2197], ["H", "2i", 0.497, 0.2441, 0.4042], ["H", "2i", 0.4822, 0.3767, 0.7215], ["O", "2i", 0.133, 0.7685, 0.1787], ["O", "2i", 0.2997, 0.0267, 0.6147], ["S", "2i", 0.0369, 0.1569, 0.8321], ["Cl", "2i", 0.4998, 0.7376, 0.9675]], "relaxed_in": "r²SCAN+rVV10", "starting_structure": "a measured one from the Crystallography Open Database"}, "values": {"filled_shells": {"C 2p": {"electrons_per_atom": 2.8, "centre_eV": -5.03, "lower_mark_eV": -9.1, "upper_mark_eV": -1.4}, "H 1s": {"electrons_per_atom": 0.7, "centre_eV": -5.4, "lower_mark_eV": -9.4, "upper_mark_eV": -3.3}, "O 2p": {"electrons_per_atom": 4.5, "centre_eV": -4.34, "lower_mark_eV": -8.5, "upper_mark_eV": -1.1}, "S 3p": {"electrons_per_atom": 2.7, "centre_eV": -5.38, "lower_mark_eV": -9.0, "upper_mark_eV": -1.0}, "Cl 3p": {"electrons_per_atom": 5.1, "centre_eV": -3.84, "lower_mark_eV": -7.0, "upper_mark_eV": -2.0}}, "shares_within_0.3_eV_of_the_valence_band_top_percent": {"C 2p": 85, "H 1s": 8, "O 2p": 4, "S 3p": 1, "the rest": 1}, "shares_within_0.3_eV_of_the_conduction_band_bottom_percent": {"C 2p": 80, "S 3p": 3, "H 1s": 3, "O 2p": 2, "Cl 3p": 1, "the rest": 10}, "shares_of_the_highest_filled_state_percent": {"C 2p": 87, "H 1s": 8, "O 2p": 4, "the rest": 1}, "shares_of_the_lowest_empty_state_percent": {"C 2p": 79, "S 3p": 4, "H 1s": 2, "O 2p": 1, "Cl 3p": 1, "the rest": 12}}, "ground_state": {"method": "r²SCAN+rVV10", "program": "our DFT code", "energy_above_hull_meV_per_atom": 189, "magnetic_order": "none"}, "run_times": {"this_property": ["Our DFT code, r²SCAN+rVV10 single point with density of states (78 atoms, 48 k-points, 320-point k-mesh for the density of states): 3.2 min on 16 vCPUs (AMD EPYC)."]}}